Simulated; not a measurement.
{"formula": "RbAg2MnCl8", "space_group": "P-1", "property": "magnetic ground state among collinear orders", "method": {"name": "r²SCAN+U+rVV10 (U = 1.7 eV on Mn)", "program": "dft", "known_error": "On oxides and halides with a U in our tests, it told rightly whether a magnet has a net moment or is an antiferromagnet in 158 of 184, missed measured ordered moments by 0.3 μB on average, and gave an order to 10 of 11 that really have none. Its competing phases and elements may have used any of our builds. Put on one zero, their energies agreed within 0.13 meV per atom in nine of ten, but about one magnetic run in fifty ended in another state."}, "notes": ["The moments are spins alone, and a site's is that within a sphere whose radius is about 0.4 of its atom's shortest bond.", "A label such as Cl1 counts that element's sites, in the structure's order."], "caution": "Some of these results are doubtful; see the notes after them.", "structure": {"cell": {"a": 6.32, "b": 6.518, "c": 8.074, "alpha": 73.83, "beta": 85.2, "gamma": 88.22}, "sites": [["Rb", "1a", 0, 0, 0], ["Ag", "2i", 0.4155, 0.4989, 0.2166], ["Mn", "1g", 0, 0.5, 0.5], ["Cl", "2i", 0.117, 0.5053, 0.7624], ["Cl", "2i", 0.2495, 0.2355, 0.4776], ["Cl", "2i", 0.2764, 0.7789, 0.341], ["Cl", "2i", 0.4992, 0.2275, 0.063]], "relaxed_in": "r²SCAN+U+rVV10 (U = 1.7 eV on Mn)", "starting_structure": "a calculated one from the Alexandria database"}, "values": {"magnetic_order": "antiferromagnetic", "kind_of_order_is_decided_in_this_method": true, "net_moment_μB_per_formula_unit": 0.0, "site_moments_μB": {"Ag": [0.37, -0.37], "Mn": [3.76, -3.76], "Cl1": [0.05, -0.05], "Cl2": [0.06, -0.06], "Cl3": [0.18, -0.18], "Cl4": [0.23, -0.23]}, "list_of_orders": [{"order": "the ground state's order (spins opposed in all of the Mn–Mn pairs at 6.32 Å and all at 6.52 Å)", "energy_meV_per_magnetic_atom": -39}, {"order": "parallel spins on Mn with Ag opposed", "energy_meV_per_magnetic_atom": -27}, {"order": "spins opposed in all of the Mn–Mn pairs at 6.32 Å and none at 6.52 Å", "energy_meV_per_magnetic_atom": -20}, {"order": "parallel spins", "energy_meV_per_magnetic_atom": 0}]}, "ground_state": {"method": "r²SCAN+U+rVV10", "program": "dft", "energy_above_hull_meV_per_atom": 54}, "notes_on_the_results": {"notes": ["By their coarse meshes of k-points, the list's energies can be several meV off.", "Spins are opposed in all of the Mn–Mn pairs at 6.32 Å and in all at 6.52 Å. The spins form alternating (111) layers, 4.4 Å apart.", "This is the lowest state found from 24 collinear starts. The list's distances and energies, per Mn, are from rougher runs with fewer k-points, on one structure close to the final one. With the two compared states relaxed and with the full k-points, this state lies 12.1 meV per Mn below the state whose large Mn spins are parallel. The list leaves out further states, from +3.9 up.", "The electrons with a U may settle in several states, and this is the lowest that a search found in this cell.", "The crystal has moments on Ag, which has no U, and in our tests on such compounds the gap in r²SCAN+U+rVV10 was typically a third of HSE06's."]}}